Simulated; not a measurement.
{"title": "Electromigration barriers: the Al adatom on Al2Sc(110)", "crystal": {"formula": "Al2Sc", "structure": "C15", "space group": "Fd-3m (227)", "r²SCAN conventional cell's edges in Å, and its angles": [7.557, 7.557, 7.557, 90.0, 90.0, 90.0]}, "face": "An ideal cut, bare and relaxed, with no search for a reconstruction or segregation. It has Al and Sc outermost. Of this plane's 2 ideal cuts it's the lowest in r²SCAN, at the exact composition. Those cuts are all between whole layers. A face with only part of its top layer wasn't among them, and can be lower.", "method": "Plane-wave PAW DFT, in a periodic slab of 96 atoms, 9.4 Å thick, with its lowest layers held, about 15 Å of vacuum and a dipole correction, at the perfect crystal's lattice at 0 K, with no spin–orbit coupling or zero-point energy. The learned potential PET-MAD proposed the starting structures, and gives none of the values. Structures and vibrations are r²SCAN's, without spin, with 0.25 eV of Gaussian smearing and k-points about 0.24 Å⁻¹ apart. Energies are single points on an interpolated mesh that is twice as fine, extrapolated from 0.15 eV of smearing to none, each with a search for lower electronic and magnetic states at 0.42 Å⁻¹. PBEsol and RPBE take those structures, scaled to their own volumes of the crystal. The smooth cutoff's middle is 360 eV in r²SCAN and 360 eV in the others. The vibrations of the saddle of hop 2 were run separately, in 3 minutes on an H100, and aren't among its listed runs.", "lab_check": "This method missed its lab check. The main method differed from 11 measured barriers of a metal's own adatom, on faces of Al, Cu, Ir, Rh and W, by 22% on average (9 too high), and gave no value for 1 more. Our limit for passing is 20%. Vacancies, formation energies and compounds' faces are unchecked.", "our_tests": "In r²SCAN, on pure metals, larger slabs moved 47 defects' easiest barriers on average by 5% of their mean size (0.29 eV at most, and 8 by over 10%), their formation energies by 10% (0.22 eV, and 22), and 39 activation energies by 4% (0.28 eV, and 7). Denser k-points moved barriers and activation energies by under 1% on average, and δD's prefactor by up to twofold. Compounds' faces weren't tested so. A search can miss a lower form or route. ", "about": "As this defect travels it carries 1 Al atom with it. A migration barrier is the highest saddle of the lowest route found on which the defect advances without end, over the lowest form that has the same atoms, which needn't lie on that route. How much it carries depends on its number too, so the activation energy adds its formation energy, with atoms taken from or given to the bulk. That is an effective energy at 300 °C, with the chemical potentials that the bulk's single defects set at the exact composition. δD is its number per area in equilibrium, with its vibrations' entropy, times its diffusion coefficient and an atom's volume, on a terrace with no steps or thermal expansion. Neither δD nor the activation energy is given where it forms for under 0.15 eV in this slab, since a face with so cheap a defect wouldn't stay as it was cut. Rates are from classical harmonic transition-state theory, with the forms in equilibrium with each other, and are poor for barriers under about 0.15 eV. All methods use r²SCAN's vibrations of all the free atoms, in which any mode under 0.9 THz counts as that, but for a saddle's unstable one. Diffusion is that of a walk on the listed hops. A hop with no prefactor of its own takes that of r²SCAN's limiting one, and a form with no vibrations of its own takes the entropy of r²SCAN's lowest. The walk's count of parallel paths can be threefold off. The temperatures stand for a working chip, an accelerated test and the hottest step in making its wiring, at zero pressure. The current's force isn't calculated here. Lengths are in Å, volumes in Å³, charges in e and moments in μB. Bader charges are rough, and are left out where the program found their basins unstable.", "search": {"about": "The potential tried the extra atom's hops, alone and in exchange with a neighbour. The defect could have at most two further misplaced atoms or empty sites, within about 5 Å, and no deeper than 1.6 Å. That width left out its displaced neighbours. It sought no saddle over 7 eV. r²SCAN screened the likely hops by single points, and refined the lowest routes by climbing-image elastic bands.", "on the potential": {"forms": 3, "elastic bands": 37}, "in r²SCAN": {"single points": 12, "relaxations": 2, "elastic bands": 3}}, "effective formation energy of its lowest form, eV": {"r²SCAN": -0.1, "PBEsol": 0.0, "RPBE": -0.09, "spread": "0.10 eV, or 157% of their mean size"}, "supercell": [[10.6872, -7.557, 0.0], [10.6872, 7.557, 0.0], [0.0, 0.0, 24.0]], "top layers of the clean face, in r²SCAN": {"Al": {"mean Bader charge": -0.71, "mean moment": 0.01}, "Sc": {"mean Bader charge": 1.21, "mean moment": 0.26}}, "forms, with energies over each method's lowest": [{"form": 1, "energy, eV": {"r²SCAN": 0.0, "PBEsol": 0.0, "RPBE": 0.0}, "in r²SCAN": {"parts": [{"part": "Al adatom", "height over the top": 1.22, "straight beneath": "Al, 2.6 down", "neighbours": {"Al": "1 at 2.62, 2 at 2.76", "Sc": "1 at 2.89, 2 at 2.99"}}], "structure": {"elements, in order": "Al24Sc8Al41Sc24", "positions": [[10.6872, -2.8339, 6.5], [2.6718, 0.9446, 6.5], [12.0231, -0.9446, 7.8359], [14.6949, -0.9446, 7.8359], [2.6718, 0.9446, 9.1718], [10.6872, -2.8339, 9.1718], [16.0307, -2.8339, 6.5], [8.0154, 0.9446, 6.5], [17.3666, -0.9446, 7.8359], [9.3513, 6.6123, 7.8359], [8.0154, 0.9446, 9.1718], [16.0307, -2.8339, 9.1718], [10.6872, 4.7231, 6.5], [13.359, 0.9446, 6.5], [1.3359, -0.9446, 7.8359], [4.0077, -0.9446, 7.8359], [13.359, 0.9446, 9.1718], [10.6872, 4.7231, 9.1718], [5.3436, -2.8339, 6.5], [18.7025, 0.9446, 6.5], [6.6795, -0.9446, 7.8359], [9.3513, -0.9446, 7.8359], [18.7025, 0.9446, 9.1718], [5.3436, -2.8339, 9.1718], [10.6872, -5.6678, 7.8359], [13.359, -3.7785, 7.8359], [5.3436, 1.8892, 7.8359], [8.0154, 3.7785, 7.8359], [10.6872, 1.8892, 7.8359], [13.359, 3.7785, 7.8359], [16.0307, 1.8892, 7.8359], [8.0154, -3.7785, 7.8359], [4.0091, 2.8331, 10.5215], [12.025, -4.7227, 10.5216], [10.6872, -2.8223, 11.8184], [2.6671, 0.9517, 11.8718], [12.0243, -0.9422, 13.1772], [14.6924, -0.9461, 13.1924], [2.6633, 0.8733, 14.7204], [10.6873, -2.864, 14.4762], [4.0259, 2.8265, 15.8195], [12.0353, -4.6579, 15.8971], [9.3529, 2.8337, 10.525], [6.6819, 2.836, 10.5247], [16.0359, -2.8322, 11.8657], [8.0148, 0.9489, 11.8661], [17.3661, -0.9449, 13.1975], [9.3522, 6.6109, 13.1957], [8.0141, 0.8918, 14.6727], [16.0292, -2.7576, 14.6948], [9.3501, 2.8283, 15.8673], [6.6845, 2.8351, 15.8626], [14.6925, 2.836, 10.5247], [12.0215, 2.8337, 10.525], [10.6872, 4.7179, 11.8668], [13.3596, 0.9489, 11.8661], [1.3351, -0.9461, 13.1957], [4.0083, -0.9449, 13.1974], [13.3602, 0.8916, 14.6728], [10.6872, 4.7806, 14.6915], [14.6899, 2.835, 15.8627], [12.0242, 2.8283, 15.8674], [9.3495, -4.7227, 10.5217], [6.6781, -4.7239, 10.5215], [5.3385, -2.8322, 11.8656], [18.7073, 0.9518, 11.8719], [6.682, -0.9462, 13.1924], [9.3501, -0.9422, 13.1772], [18.7112, 0.8732, 14.7208], [5.3452, -2.7577, 14.6948], [9.3393, -4.6578, 15.8975], [6.6614, -4.7305, 15.8195], [0.0003, 5.0004, 17.0762], [13.3654, -1.9005, 10.537], [10.6872, -7.5457, 10.5551], [10.6872, -5.6664, 13.1972], [13.3788, -3.7848, 13.1596], [13.292, -1.9832, 15.7283], [10.6873, -7.4988, 15.6655], [8.0196, 5.6549, 10.5496], [5.3378, 0.0162, 10.5423], [5.3504, 1.8888, 13.1603], [8.0226, 3.7725, 13.1708], [8.013, 5.5837, 15.674], [5.3445, 0.0966, 15.6656], [13.3548, 5.6549, 10.5496], [10.6872, 0.0164, 10.5401], [10.6872, 1.8781, 13.1888], [13.3518, 3.7724, 13.1708], [13.3614, 5.5837, 15.674], [10.6871, 0.0129, 15.7446], [8.0091, -1.9005, 10.537], [16.0365, 0.0162, 10.5423], [16.0239, 1.8888, 13.1602], [7.9955, -3.7847, 13.1596], [8.0824, -1.9832, 15.7285], [16.0299, 0.0967, 15.6656]]}}}, {"form": 2, "energy, eV": {"r²SCAN": 1.78, "PBEsol": 1.63, "RPBE": 1.52}, "in r²SCAN": {"parts": [{"part": "Al adatom", "height over the top": 2.02, "straight beneath": "Sc, 4.7 down", "neighbours": {"Al": "2 at 2.65", "Sc": "1 at 2.82"}, "moment": 0.17}]}}], "hops, with energies likewise": [{"hop": 1, "from form": 2, "to form": 1, "moves": ["Al goes 3.02 Å"], "saddle, eV": {"r²SCAN": 1.78, "PBEsol": 1.64, "RPBE": 1.55}, "r²SCAN Vineyard prefactor from form 1, THz": 20.0}, {"hop": 2, "from form": 1, "to form": 1, "moves": ["Al goes 2.85 Å, from Al's site to off the sites", "Al goes 2.85 Å, from off the sites to Al's site"], "saddle, eV": {"r²SCAN": 1.88, "PBEsol": 1.78, "RPBE": 1.65}, "r²SCAN Vineyard prefactor from form 1, THz": 65.0}, {"hop": 3, "from form": 1, "to form": 1, "moves": ["Al goes 4.19 Å"], "saddle, eV": {"r²SCAN": 1.94, "PBEsol": 1.85, "RPBE": 1.75}, "r²SCAN Vineyard prefactor from form 1, THz": 27.0}], "directions": {"along [-110]": {"the hops in one period of r²SCAN's route, each in some orientation and sense": [1, 1], "limiting hop": {"r²SCAN": 1, "PBEsol": 1, "RPBE": 1}, "migration barrier, eV": {"r²SCAN": 1.78, "PBEsol": 1.64, "RPBE": 1.55, "spread": "0.23 eV, or 14% of their mean size"}, "rates": {"r²SCAN unstable mode, i THz": 2.1, "r²SCAN Vineyard prefactor from form 1, in the fixed cell, THz": 20.0, "log10 of the passages over one such saddle each way, per second, over the number of defects in the lowest form": {"100 °C": {"r²SCAN": -10.7, "PBEsol": -8.8, "RPBE": -7.6, "spread": 3.1}, "300 °C": {"r²SCAN": -2.3, "PBEsol": -1.1, "RPBE": -0.3, "spread": 2.0}, "400 °C": {"r²SCAN": 0.0, "PBEsol": 1.0, "RPBE": 1.7, "spread": 1.7}}}, "log10 of the defect's own diffusion coefficient at 300 °C, in cm²/s": {"r²SCAN": -17.1, "PBEsol": -15.9, "RPBE": -15.1}, "limiting saddle, in r²SCAN": {"moving atoms": [{"element": "Al", "off the straight line": 0.15, "neighbours": {"Al": "1 at 2.57, 1 at 3.00", "Sc": "1 at 2.78"}, "moment": 0.13}], "structure": {"elements, in order": "Al24Sc8Al41Sc24", "positions": [[10.6872, -2.8339, 6.5], [2.6718, 0.9446, 6.5], [12.0231, -0.9446, 7.8359], [14.6949, -0.9446, 7.8359], [2.6718, 0.9446, 9.1718], [10.6872, -2.8339, 9.1718], [16.0307, -2.8339, 6.5], [8.0154, 0.9446, 6.5], [17.3666, -0.9446, 7.8359], [9.3513, 6.6123, 7.8359], [8.0154, 0.9446, 9.1718], [16.0307, -2.8339, 9.1718], [10.6872, 4.7231, 6.5], [13.359, 0.9446, 6.5], [1.3359, -0.9446, 7.8359], [4.0077, -0.9446, 7.8359], [13.359, 0.9446, 9.1718], [10.6872, 4.7231, 9.1718], [5.3436, -2.8339, 6.5], [18.7025, 0.9446, 6.5], [6.6795, -0.9446, 7.8359], [9.3513, -0.9446, 7.8359], [18.7025, 0.9446, 9.1718], [5.3436, -2.8339, 9.1718], [10.6872, -5.6678, 7.8359], [13.359, -3.7785, 7.8359], [5.3436, 1.8892, 7.8359], [8.0154, 3.7785, 7.8359], [10.6872, 1.8892, 7.8359], [13.359, 3.7785, 7.8359], [16.0307, 1.8892, 7.8359], [8.0154, -3.7785, 7.8359], [4.0075, 2.8323, 10.5227], [12.0243, -4.722, 10.5231], [10.6926, -2.8386, 11.8681], [2.6714, 0.9515, 11.8703], [12.0273, -0.9425, 13.1881], [14.7029, -0.9354, 13.1689], [2.7056, 0.8672, 14.6979], [10.6988, -2.7639, 14.7081], [3.9902, 2.8801, 15.955], [11.9294, -4.843, 15.7605], [9.3526, 2.8317, 10.5209], [6.6799, 2.8324, 10.5233], [16.027, -2.8404, 11.8619], [8.0191, 0.946, 11.8676], [17.3688, -0.9495, 13.1753], [9.3496, 6.6039, 13.179], [8.0254, 0.8722, 14.7007], [16.0413, -2.7783, 14.665], [9.3548, 2.8284, 15.8608], [6.6841, 2.8307, 15.8573], [14.693, 2.8367, 10.5175], [12.0236, 2.8346, 10.5179], [10.6911, 4.7173, 11.8603], [13.3586, 0.9507, 11.8555], [1.3389, -0.948, 13.1903], [4.0126, -0.9421, 13.188], [13.3643, 0.9165, 14.644], [10.6872, 4.7797, 14.6806], [14.6906, 2.8375, 15.8604], [12.0249, 2.8347, 15.8611], [9.3514, -4.7216, 10.5216], [6.6783, -4.723, 10.5178], [5.3428, -2.8344, 11.8616], [18.7039, 0.9456, 11.8573], [6.6823, -0.9415, 13.1919], [9.3576, -0.9415, 13.1989], [18.6848, 0.8656, 14.675], [5.3397, -2.7619, 14.6881], [9.295, -4.7206, 15.8115], [6.6616, -4.7278, 15.849], [1.9685, 4.082, 17.8098], [13.3582, -1.9041, 10.5509], [10.689, -7.5443, 10.5454], [10.6755, -5.6771, 13.1717], [13.36, -3.7874, 13.1948], [13.4087, -1.8897, 15.6547], [10.6673, -7.5103, 15.661], [8.0192, 5.6508, 10.5393], [5.3439, 0.0161, 10.5503], [5.344, 1.8992, 13.182], [8.0242, 3.7709, 13.1597], [8.0112, 5.5767, 15.6567], [5.3517, 0.088, 15.6789], [13.3612, 5.6551, 10.5462], [10.6869, 0.0121, 10.5475], [10.6917, 1.8871, 13.1737], [13.3595, 3.7787, 13.1643], [13.3592, 5.5825, 15.6704], [10.7167, 0.0683, 15.7032], [8.0138, -1.9024, 10.5446], [16.0309, 0.0134, 10.5402], [16.0254, 1.8975, 13.1564], [7.9934, -3.7762, 13.1487], [8.0104, -1.9772, 15.6637], [16.031, 0.0875, 15.6545]]}}}, "across [-110]": {"the hops in one period of r²SCAN's route, each in some orientation and sense": [3, 2], "limiting hop": {"r²SCAN": 3, "PBEsol": 3, "RPBE": 3}, "migration barrier, eV": {"r²SCAN": 1.94, "PBEsol": 1.85, "RPBE": 1.75, "spread": "0.19 eV, or 10% of their mean size"}, "rates": {"r²SCAN unstable mode, i THz": 3.7, "r²SCAN Vineyard prefactor from form 1, in the fixed cell, THz": 27.0, "log10 of the passages over one such saddle each way, per second, over the number of defects in the lowest form": {"100 °C": {"r²SCAN": -12.7, "PBEsol": -11.6, "RPBE": -10.2, "spread": 2.5}, "300 °C": {"r²SCAN": -3.6, "PBEsol": -2.8, "RPBE": -2.0, "spread": 1.6}, "400 °C": {"r²SCAN": -1.1, "PBEsol": -0.4, "RPBE": 0.3, "spread": 1.4}}}, "log10 of the defect's own diffusion coefficient at 300 °C, in cm²/s": {"r²SCAN": -17.9, "PBEsol": -17.1, "RPBE": -16.2}, "limiting saddle, in r²SCAN": {"moving atoms": [{"element": "Al", "off the straight line": 0.73, "neighbours": {"Sc": "2 at 2.78", "Al": "2 at 3.85"}, "Bader charge": -0.49, "moment": 0.67}], "structure": {"elements, in order": "Al24Sc8Al41Sc24", "positions": [[10.6872, -2.8339, 6.5], [2.6718, 0.9446, 6.5], [12.0231, -0.9446, 7.8359], [14.6949, -0.9446, 7.8359], [2.6718, 0.9446, 9.1718], [10.6872, -2.8339, 9.1718], [16.0307, -2.8339, 6.5], [8.0154, 0.9446, 6.5], [17.3666, -0.9446, 7.8359], [9.3513, 6.6123, 7.8359], [8.0154, 0.9446, 9.1718], [16.0307, -2.8339, 9.1718], [10.6872, 4.7231, 6.5], [13.359, 0.9446, 6.5], [1.3359, -0.9446, 7.8359], [4.0077, -0.9446, 7.8359], [13.359, 0.9446, 9.1718], [10.6872, 4.7231, 9.1718], [5.3436, -2.8339, 6.5], [18.7025, 0.9446, 6.5], [6.6795, -0.9446, 7.8359], [9.3513, -0.9446, 7.8359], [18.7025, 0.9446, 9.1718], [5.3436, -2.8339, 9.1718], [10.6872, -5.6678, 7.8359], [13.359, -3.7785, 7.8359], [5.3436, 1.8892, 7.8359], [8.0154, 3.7785, 7.8359], [10.6872, 1.8892, 7.8359], [13.359, 3.7785, 7.8359], [16.0307, 1.8892, 7.8359], [8.0154, -3.7785, 7.8359], [4.0077, 2.8339, 10.5232], [12.0233, -4.7239, 10.5212], [10.6902, -2.8432, 11.8631], [2.6701, 0.9504, 11.8675], [12.0266, -0.9518, 13.1847], [14.6956, -0.9499, 13.189], [2.6795, 0.8744, 14.7008], [10.673, -2.7656, 14.6881], [4.0077, 2.834, 15.8671], [12.0197, -4.7251, 15.8522], [9.3512, 2.834, 10.5226], [6.6794, 2.8347, 10.5212], [16.0325, -2.8395, 11.8675], [8.0124, 0.9541, 11.863], [17.3675, -0.9491, 13.1904], [9.3513, 6.6124, 13.19], [8.0296, 0.8766, 14.688], [16.0232, -2.7635, 14.7008], [9.3627, 2.8226, 15.8849], [6.6829, 2.8361, 15.8523], [14.6949, 2.8339, 10.518], [12.0232, 2.8338, 10.5213], [10.6885, 4.7216, 11.8635], [13.3621, 0.9441, 11.856], [1.3351, -0.94, 13.1904], [4.007, -0.9392, 13.189], [13.3834, 0.9007, 14.6513], [10.683, 4.7949, 14.6941], [14.6949, 2.834, 15.8669], [12.0444, 2.8585, 15.8345], [9.3515, -4.7232, 10.5226], [6.6794, -4.723, 10.5213], [5.3405, -2.8332, 11.8561], [18.7013, 0.9463, 11.8635], [6.676, -0.9372, 13.1847], [9.3513, -0.9446, 13.1572], [18.7069, 0.8729, 14.6941], [5.3193, -2.7897, 14.6513], [9.3399, -4.7117, 15.8849], [6.6583, -4.7476, 15.8344], [-1.3358, 6.6126, 17.8097], [13.361, -1.9057, 10.5477], [10.6852, -7.5421, 10.5463], [10.6828, -5.6642, 13.1667], [13.3596, -3.7828, 13.1786], [13.3335, -1.9545, 15.6989], [10.6867, -7.4742, 15.6698], [8.0174, 5.653, 10.5463], [5.3416, 0.0166, 10.5477], [5.3431, 1.8937, 13.1786], [8.0198, 3.7751, 13.1667], [8.016, 5.5851, 15.6698], [5.3691, 0.0655, 15.6988], [13.3551, 5.6555, 10.5425], [10.6874, 0.0146, 10.5437], [10.6869, 1.8884, 13.1706], [13.3621, 3.7807, 13.1582], [13.3652, 5.5864, 15.6637], [10.7352, 0.1168, 15.6431], [8.0152, -1.9037, 10.5437], [16.0347, 0.0123, 10.5425], [16.0277, 1.8872, 13.1582], [8.0158, -3.7775, 13.1706], [7.9674, -2.0058, 15.6432], [16.0246, 0.0815, 15.6638]]}}}}, "for reference, copper's adatom on (111), calculated alike": {"migration barrier, eV": {"r²SCAN": 0.05, "PBEsol": 0.05, "RPBE": 0.05}, "activation energy, with its formation, eV": {"r²SCAN": 0.94, "PBEsol": 0.99, "RPBE": 0.75}}, "doubts": ["Some of these results are doubtful; see the notes after them."], "notes_on_the_results": {"doubts": ["The search found other magnetic states, lower by up to 0.13 eV in r²SCAN and 0.03 eV in RPBE. Their energies are used, but their structures weren't relaxed again. r²SCAN tends to overstate metals' magnetism.", "In r²SCAN the Al adatom on (110) forms for under 0.15 eV, so in equilibrium this face wouldn't stay as it was cut."]}, "run_times": ["r²SCAN relaxation of the crystal, and its stresses in each functional, in the DFT code (6 atoms): 34 s on 16 vCPUs (AMD EPYC).", "r²SCAN relaxation of the clean face in the DFT code (24 atoms): 16 s on 16 vCPUs (AMD EPYC).", "r²SCAN relaxation, 3 runs (96 to 97 atoms): 9 to 28 s each on one H100.", "r²SCAN single point, with a search for lower electronic states, in the DFT code, 6 runs (96 to 97 atoms): 60 to 83 s each on one H100.", "PBEsol single point, with a search for lower electronic states, in the DFT code, 6 runs (96 to 97 atoms): 15 to 40 s each on one H100.", "RPBE single point, with a search for lower electronic states, in the DFT code, 6 runs (96 to 97 atoms): 17 to 28 s each on one H100.", "r²SCAN vibrations in the DFT code (96 atoms): 31 s on one H100.", "search for forms and paths on a learned potential (97 atoms): 487 s on 16 vCPUs (AMD EPYC).", "r²SCAN single points on proposed structures in the DFT code, 2 runs (97 atoms): 111 to 223 s each on 16 vCPUs (AMD EPYC, Intel Xeon).", "r²SCAN climbing-image elastic band in the DFT code, 3 runs (97 atoms): 22 to 37 s each on one H100.", "r²SCAN vibrations, for some of the atoms, in the DFT code, 8 runs (97 atoms): 56 to 75 s each on one H100.", "r²SCAN vibrations, for some of the atoms, in the DFT code, 3 runs (97 atoms): 1,503 to 3,932 s each on 16 vCPUs (AMD EPYC, Intel Xeon)."]}